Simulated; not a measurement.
{"material": "amorphous Al₅₂Hf₄₈ oxynitride with 11% N", "family": "amorphous high-κ oxides", "design": {"base": "Hf", "second": "Al", "second_percent": 52, "third": null, "third_percent": 0, "fourth": null, "fourth_percent": 0, "nitrogen": 11}, "nominal_atomic_percent": {"Al": 19.63, "Hf": 18.12, "N": 6.85, "O": 55.41}, "method": "One cell of this glass, which learned potentials quenched from the melt and DFT then relaxed. One cell's values scatter about the glass's. Springs kept the hot anions from pairing. So fast a quench leaves more disorder than a real glass has, and the composition may really crystallise or unmix. VASP then calculated the cells in r²SCAN+rVV10 at one k-point, without spin. A cell counts as relaxed if no force is over 0.15 eV/Å. A learned potential proposes how the ions follow a strain or a field, and directions in which it slides are pinned. That can leave one cell's modulus a fifth too high. The moduli are Voigt's averages, an upper bound. Neighbours are counted within 1.32 times the cation's usual distance to its three nearest anions, and their means are over the cations. The mean bond length averages each kind of bond's median. The formation energy is from the elements' crystals and molecules, whose runs had their own cutoff and k-meshes, with no correction. The electrons' responses are plain r²SCAN's. The spectrum is of independent electrons on a finer mesh, with the empty bands raised by HSE06's shift. Tauc's line is fitted where α is 30,000 to 200,000 per cm, and no gap is given where it ends well below the cells' lowest transitions. The index is at 633 nm, from ε∞ in a finite field, with that spectrum's dispersion.", "check_against_measurements": {"summary": "Against measurements on dense films and bulk glasses of oxides and oxynitrides, this method's mean error, and its root-mean-square error in a change, were: density 1% low and 5% (45 cases); Young's modulus 18% low and 21% (29 cases); index 1% high and 3% (34 cases); dielectric constant κ 3% low and 37% (76 cases); Tauc gap 13% low and 23% (31 cases, and 1 with no value). Over amorphous materials of all sorts, they were 1% high and 2% for 50 bond lengths, and 1% high and 13% for 53 coordination numbers. No formation energy or thermal conductivity was compared.", "properties": {"density": {"bar": "met", "least_change_taken_as_resolved": "12%"}, "Young's modulus": {"bar": "missed, with an error in a change of 21% (23% among films), against a bar of 11% and 64% for predicting no change", "least_change_taken_as_resolved": "26%"}, "refractive index": {"bar": "missed, with an error in a change of 4.1% among films, against a bar of 3.5% and 19% for predicting no change", "least_change_taken_as_resolved": "7%"}, "dielectric constant κ": {"bar": "missed, with an error in a change of 37% (45% among films), against a bar of 15% and 90% for predicting no change", "least_change_taken_as_resolved": "57%"}, "Tauc gap": {"bar": "missed, with an error in a change of 23%, against a bar of 9% and 39% for predicting no change", "least_change_taken_as_resolved": "26%"}, "mean bond length": {"bar": "missed, with an error in a change of 2.7% among films, against a bar of 2% and 22% for predicting no change", "least_change_taken_as_resolved": "4%"}, "mean coordination number": {"bar": "missed, with an error in a change of 13% (15% among films), against a bar of 10% and 69% for predicting no change", "least_change_taken_as_resolved": "17%"}}}, "atoms_in_the_cell": {"Al": 20, "Hf": 18, "N": 6, "O": 57}, "density_g_per_cm3": 6.843, "youngs_modulus_gpa": 167.352, "mean_coordination": 5.368, "mean_bond_length_angstrom": 1.991, "formation_energy_ev_per_atom": -3.256, "bulk_modulus_gpa": 141.774, "shear_modulus_gpa": 64.205, "failures": [], "structure_from_the_learned_potential": {"cubic_cell_side_angstrom": 10.502, "positions_angstrom": {"Al": [[2.966, 9.714, 5.136], [5.178, 3.33, 8.637], [6.625, 1.555, 6.222], [8.365, 8.524, 1.917], [4.799, 6.554, 6.932], [5.15, 4.615, 4.584], [3.36, 0.865, 7.809], [6.721, 5.723, 8.826], [0.349, 9.512, 2.888], [0.525, 5.263, 0.841], [6.542, 9.035, 7.788], [8.199, 3.176, 7.327], [8.848, 0.944, 2.966], [2.592, 7.413, 1.673], [3.99, 8.545, 8.601], [0.05, 6.507, 3.432], [10.389, 4.685, 5.685], [9.102, 7.632, 9.503], [2.596, 6.68, 4.903], [3.646, 2.017, 4.76]], "Hf": [[8.289, 4.351, 3.365], [3.497, 5.913, 9.719], [9.618, 1.975, 10.407], [8.513, 9.868, 5.571], [0.848, 3.158, 2.882], [5.631, 7.935, 4.175], [5.664, 4.252, 1.187], [3.508, 10.094, 2.159], [6.009, 0.672, 10.299], [1.686, 9.67, 10.055], [2.279, 2.592, 10.386], [10.232, 4.895, 8.727], [2.542, 4.102, 7.021], [8.446, 6.747, 6.515], [5.936, 1.371, 2.95], [5.525, 7.988, 0.722], [0.712, 8.576, 7.184], [0.177, 1.702, 5.74]], "N": [[4.432, 6.35, 5.038], [5.544, 10.162, 1.542], [2.623, 9.762, 8.231], [10.388, 4.965, 2.501], [0.448, 3.664, 10.429], [3.415, 8.18, 10.435]], "O": [[9.491, 5.939, 4.74], [7.917, 0.934, 10.125], [5.529, 6.855, 9.397], [5.095, 8.369, 7.057], [7.938, 8.108, 0.265], [6.404, 4.2, 9.604], [6.797, 7.856, 2.522], [1.93, 9.973, 3.709], [2.141, 5.949, 0.81], [3.901, 3.629, 5.491], [9.306, 10.082, 1.881], [1.765, 2.294, 4.575], [9.94, 3.333, 4.536], [3.956, 3.794, 10.124], [2.578, 2.403, 8.155], [0.532, 3.423, 6.889], [7.488, 0.031, 3.876], [10.208, 6.324, 10.25], [9.024, 3.138, 8.834], [5.145, 3.712, 3.06], [8.406, 6.079, 8.771], [8.174, 8.38, 7.911], [6.911, 10.456, 6.826], [5.812, 2.216, 1.047], [8.489, 1.822, 6.155], [10.447, 6.632, 7.387], [4.54, 9.517, 4.405], [7.475, 4.851, 1.675], [6.469, 2.926, 7.317], [1.792, 6.925, 3.344], [1.515, 8.958, 1.547], [1.606, 5.32, 5.532], [4.863, 1.489, 8.7], [10.041, 1.966, 1.983], [0.101, 8.7, 9.185], [8.918, 4.668, 6.775], [3.242, 0.743, 6.027], [2.424, 3.1, 1.784], [1.832, 5.05, 8.654], [5.635, 9.383, 9.307], [9.991, 0.345, 4.234], [5.527, 1.745, 4.94], [0.699, 0.987, 9.89], [4.795, 6.033, 1.043], [3.885, 1.278, 3.152], [4.092, 8.036, 2.442], [7.302, 8.14, 5.335], [2.214, 8.23, 5.77], [6.523, 6.075, 7.093], [3.318, 6.989, 7.954], [10.5, 0.01, 6.778], [7.765, 2.39, 3.058], [9.805, 7.982, 2.886], [9.792, 8.348, 5.722], [6.905, 4.944, 4.628], [2.947, 0.648, 0.484], [4.364, 4.763, 7.822]]}}, "structure_relaxed_by_dft": {"cubic_cell_side_angstrom": 10.484, "positions_angstrom": {"Al": [[2.958, 9.704, 5.125], [5.163, 3.329, 8.619], [6.612, 1.544, 6.222], [8.346, 8.527, 1.912], [4.784, 6.549, 6.924], [5.16, 4.62, 4.598], [3.345, 0.864, 7.79], [6.709, 5.706, 8.812], [0.35, 9.499, 2.877], [0.523, 5.244, 0.832], [6.541, 9.016, 7.779], [8.171, 3.176, 7.308], [8.847, 0.956, 2.954], [2.605, 7.394, 1.657], [3.985, 8.53, 8.59], [0.046, 6.506, 3.419], [10.368, 4.692, 5.679], [9.079, 7.612, 9.481], [2.587, 6.677, 4.883], [3.658, 2.022, 4.754]], "Hf": [[8.289, 4.34, 3.358], [3.483, 5.9, 9.697], [9.593, 1.981, 10.394], [8.514, 9.85, 5.562], [0.87, 3.162, 2.912], [5.615, 7.922, 4.156], [5.634, 4.231, 1.196], [3.498, 10.07, 2.157], [5.977, 0.677, 10.282], [1.675, 9.655, 10.037], [2.265, 2.584, 10.362], [10.206, 4.874, 8.702], [2.533, 4.097, 7.0], [8.409, 6.723, 6.478], [5.933, 1.326, 2.951], [5.538, 7.969, 0.717], [0.713, 8.532, 7.17], [0.178, 1.706, 5.758]], "N": [[4.418, 6.346, 5.032], [5.537, 10.12, 1.545], [2.608, 9.739, 8.211], [10.374, 4.951, 2.501], [0.437, 3.656, 10.389], [3.414, 8.158, 10.418]], "O": [[9.467, 5.93, 4.72], [7.886, 0.938, 10.139], [5.518, 6.846, 9.365], [5.091, 8.359, 7.052], [7.908, 8.107, 0.259], [6.389, 4.186, 9.591], [6.797, 7.823, 2.516], [1.915, 9.967, 3.706], [2.138, 5.929, 0.809], [3.925, 3.623, 5.509], [9.307, 10.078, 1.867], [1.783, 2.32, 4.605], [9.922, 3.324, 4.537], [3.954, 3.78, 10.103], [2.553, 2.394, 8.128], [0.519, 3.441, 6.895], [7.488, 0.01, 3.845], [10.18, 6.314, 10.235], [8.995, 3.117, 8.809], [5.117, 3.737, 3.073], [8.39, 6.064, 8.746], [8.172, 8.359, 7.896], [6.912, 10.428, 6.813], [5.783, 2.202, 1.066], [8.475, 1.817, 6.147], [10.435, 6.587, 7.342], [4.532, 9.51, 4.393], [7.464, 4.82, 1.667], [6.443, 2.922, 7.301], [1.786, 6.927, 3.327], [1.526, 8.944, 1.543], [1.607, 5.305, 5.501], [4.84, 1.491, 8.677], [10.037, 1.989, 1.99], [0.105, 8.666, 9.163], [8.889, 4.657, 6.752], [3.235, 0.745, 6.013], [2.42, 3.103, 1.774], [1.833, 5.036, 8.64], [5.629, 9.365, 9.295], [9.979, 0.367, 4.233], [5.525, 1.729, 4.933], [0.696, 0.988, 9.893], [4.784, 6.019, 1.03], [3.878, 1.273, 3.148], [4.097, 8.01, 2.45], [7.284, 8.127, 5.322], [2.213, 8.221, 5.753], [6.502, 6.059, 7.08], [3.295, 6.984, 7.933], [10.473, 10.48, 6.768], [7.748, 2.38, 3.055], [9.782, 7.977, 2.875], [9.782, 8.322, 5.699], [6.911, 4.956, 4.63], [2.952, 0.644, 0.472], [4.347, 4.769, 7.819]]}}, "run_times": ["melt and quench on the learned potential PET-MAD-S 1.6 (with VASP's single points, to correct its pressure), 6 runs (98 to 101 atoms): 3,873 to 8,260 s each on 4 vCPUs (AMD EPYC, Intel Xeon).", "r²SCAN+rVV10 relaxation in VASP, 6 runs (98 to 101 atoms): 258 to 705 s each on 16 vCPUs (AMD EPYC, Intel Xeon).", "r²SCAN response to a field in VASP, 4 runs (98 atoms): 702 to 3,566 s each on 16 vCPUs (AMD EPYC, Intel Xeon).", "r²SCAN+rVV10 force constants in VASP, 4 runs (98 atoms): 604 to 1,747 s each on 16 vCPUs (AMD EPYC).", "r²SCAN+rVV10 elastic constants in VASP, 6 runs (98 to 101 atoms): 697 to 1,368 s each on 16 vCPUs (AMD EPYC).", "HSE06 levels in VASP, 4 runs (98 atoms): 117 to 228 s each on 16 vCPUs (AMD EPYC, Intel Xeon).", "r²SCAN optical spectrum in VASP, 4 runs (98 atoms): 481 to 700 s each on 16 vCPUs (AMD EPYC)."]}